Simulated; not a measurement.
{"formula": "Mn3WO6", "space_group": "R3", "property": "electric field gradients and quadrupole couplings", "method": {"name": "r²SCAN+U (U = 1.7 eV on Mn and 3 eV on W)", "program": "dft", "known_error": "In our tests on 74 crystals, none a known magnet or with a U, 83 quadrupole couplings lay typically 10% from the measured ones, but small ones can be far off, and in four salts with nearly degenerate d orbitals Fe's Mössbauer splittings were mostly 1.6 to 3 times too large."}, "notes": ["The gradients are for atoms at rest. Vzz is the tensor's principal value of largest size. A coupling is the size of eQVzz/h, for the isotope's tabulated quadrupole moment Q (Stone, IAEA, INDC(NDS)-0833, 2021). A site's number counts its element's sites in the structure's order.", "Spin–orbit coupling is left out, which can move the gradients at and beside W. In our tests it moved some heavy elements' by next to nothing, and Bi's in Bi₂Se₃ by over half.", "We haven't compared a gradient at W with measurement, so the known error doesn't cover it.", "The gradients are those of the magnetic state, whose order, uneven filling of the orbitals or slight distortion can give a site a gradient or an asymmetry that the structure's symmetry forbids. Where it makes a site's atoms differ, the largest is given. An NQR line leaves out the hyperfine field of that order, which would split it.", "The remaining notes are on the crystal's structure and ground state.", "In our tests on oxides of divalent Mn or Ni, the gap in r²SCAN with a U was mostly too narrow, by up to 1.8 eV.", "r²SCAN+U can choose the wrong magnetic order, or give one to a crystal that really has none."], "caution": "Some of these results are doubtful; see the notes after them.", "values": {"sites": {"Mn1": {"Vzz_1e21_V_per_m2": 6.11, "asymmetry": 0.0, "Vzz_axis": "along c", "isotope": "55Mn", "quadrupole_coupling_size_MHz": 48.8, "highest_NQR_line_MHz": 14.6}, "Mn2": {"Vzz_1e21_V_per_m2": 2.54, "asymmetry": 0.0, "Vzz_axis": "along c", "isotope": "55Mn", "quadrupole_coupling_size_MHz": 20.3, "highest_NQR_line_MHz": 6.09}, "Mn3": {"Vzz_1e21_V_per_m2": 1.52, "asymmetry": 0.0, "Vzz_axis": "along c", "isotope": "55Mn", "quadrupole_coupling_size_MHz": 12.2, "highest_NQR_line_MHz": 3.65}, "W": {"Vzz_1e21_V_per_m2": 6.37, "asymmetry": 0.0}, "O1": {"Vzz_1e21_V_per_m2": -2.03, "asymmetry": 0.69, "isotope": "17O", "quadrupole_coupling_size_MHz": 1.26, "highest_NQR_line_MHz": 0.351}, "O2": {"Vzz_1e21_V_per_m2": 2.93, "asymmetry": 0.85, "isotope": "17O", "quadrupole_coupling_size_MHz": 1.81, "highest_NQR_line_MHz": 0.492}}}, "structure": {"cell": {"a": 5.325, "c": 14.071}, "sites": [["Mn", "3a", 0, 0, 0], ["Mn", "3a", 0, 0, 0.2254], ["Mn", "3a", 0, 0, 0.505], ["W", "3a", 0, 0, 0.7167], ["O", "9b", 0.011, 0.3783, 0.4489], ["O", "9b", 0.0575, 0.6812, 0.2903]], "relaxed_in": "r²SCAN+U (U = 1.7 eV on Mn and 3 eV on W)", "starting_structure": "a calculated one from the Open Quantum Materials Database"}, "ground_state": {"method": "r²SCAN+U", "program": "dft", "energy_above_hull_meV_per_atom": 9, "magnetic_order": "ferrimagnetic"}, "notes_on_the_results": {"notes": ["By Löwdin's projections, Mn1's d orbitals hold 5.25 electrons, and dxy + dx²−y² − (dxz + dyz)/2 − dz² is +0.04, with z along the axis of Vzz; Mn2's d orbitals hold 5.22 electrons, and dxy + dx²−y² − (dxz + dyz)/2 − dz² is +0.02, with z along the axis of Vzz; Mn3's d orbitals hold 5.22 electrons, and dxy + dx²−y² − (dxz + dyz)/2 − dz² is 0.00, with z along the axis of Vzz. These counts move charge from anions to cations, so they compare only between sites with like neighbours, and to about 0.03 electron. A positive imbalance makes Vzz more positive, but uneven p orbitals, which aren't counted, often outweigh it.", "Where the asymmetry is near 1, Vzz's sign and axis say little."]}, "run_times": {"this_property": ["r²SCAN+U single point with electric field gradients (10 atoms, 392 k-points, spin-polarised): 20 s on 16 vCPUs (AMD EPYC).", "r²SCAN+U single point (10 atoms, 392 k-points, spin-polarised): 26 s on 16 vCPUs (AMD EPYC).", "Together these used 12 vCPU-minutes."]}}